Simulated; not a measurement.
{"formula": "Cu4Zr7S16", "space_group": "R3m", "property": "point defect", "of": {"defect": "interstitial H"}, "method": {"name": "DD-RSH-CAM supercell at one k-point, with the atoms held where r²SCAN left them after a search in PBEsol, and corrected for its size", "program": "VASP 6.6.1, with our DFT code for the band gap and the permittivities, and pydefect 0.10.1 for the correction", "known_error": "Hydrogen's levels were 0.13 eV from measured ones on average in eight semiconductors."}, "notes": ["Only its likeliest places were calculated, so a lower one may have been missed. Only the nearest neighbours are listed, so longer bonds may be left out.", "A shallow level's depth isn't the hybrid's own, since the model takes its mass and permittivity from the study in r²SCAN.", "The remaining notes are on the crystal's structure and ground state.", "r²SCAN puts Cu's and Ag's filled d levels too high, so such a compound's gap is typically 0.6 to 1.1 eV too narrow, and can close."], "caution": "Some of these results are doubtful; see the notes after them.", "structure": {"cell": {"a": 7.424, "c": 35.788}, "sites": [["Cu", "3a", 0, 0, 0], ["Cu", "3a", 0, 0, 0.119], ["Cu", "3a", 0, 0, 0.2866], ["Cu", "3a", 0, 0, 0.6202], ["Zr", "3a", 0, 0, 0.8099], ["Zr", "9b", 0.1616, 0.8384, 0.3891], ["Zr", "9b", 0.1676, 0.8324, 0.8931], ["S", "3a", 0, 0, 0.1845], ["S", "3a", 0, 0, 0.4304], ["S", "3a", 0, 0, 0.6838], ["S", "3a", 0, 0, 0.9341], ["S", "9b", 0.1612, 0.8388, 0.7658], ["S", "9b", 0.1678, 0.8322, 0.2642], ["S", "9b", 0.1694, 0.8306, 0.0176], ["S", "9b", 0.1743, 0.8257, 0.5178]], "relaxed_in": "r²SCAN", "starting_structure": "a guess, made by putting other elements into another crystal's structure, and relaxing or resizing it with learned potentials"}, "values": {"host_band_gap_eV": 1.32, "stable_charges": [1, 0], "transition_levels": [{"charges": "+1/0", "above_valence_band_eV": 1.32, "below_conduction_band_eV": 0.0, "kind": "shallow donor"}]}, "ground_state": {"method": "r²SCAN", "program": "our DFT code", "energy_above_hull_meV_per_atom": 0, "magnetic_order": "none"}, "notes_on_the_results": {"notes": ["Those differ slightly, which adds to the error of any difference between the runs, and can by itself fail a check.", "Charges from +1 to −1 were calculated, in a supercell of 81 atoms whose images lie 12.7 Å apart. There, at one mean-value k-point, away from Γ, VASP relaxed twelve defect structures with PBEsol, and then, with r²SCAN, the best at each charge that the defect held. A relaxation stops, often at its first step in the second functional, once it is predicted to gain under 4 meV more in the first or 8 meV in the second, and that gain is counted. One that runs out of steps may have up to 50 meV left. The size correction (after Kumagai and Oba) uses a static permittivity of 18 to 30 by axis, from our DFT code's perturbation theory with r²SCAN. That functional gives this crystal a direct gap of only 0.46 eV, so the permittivity is a rough one, from a coarse k-mesh that avoids the points of high symmetry.", "VASP then ran DD-RSH-CAM on three of the defect's structures and on the perfect cell, with the atoms held. Those are the states that were stable in r²SCAN or might become so, and the hybrid hasn't tested any other charge. The valence-band top is the perfect cell's highest level, moved by r²SCAN's step from its k-point to the true top, and the gap of 1.3 eV is DD-RSH-CAM's by our DFT code. DD-RSH-CAM's share of exact exchange falls from 100% at short range to 10% at long range, which is the inverse of the crystal's electronic permittivity, and is half way between at 0.4 Å. Where a band edge is made of d levels whose shell isn't full, DD-RSH-CAM's gap can be far too wide: by 1 to 3 eV in the monoxides from MnO to NiO (Liu et al., 2020, J. Phys.: Condens. Matter 32, 015502). In our tests it is 0.7 eV too wide in TiO₂, whose shell is empty, and in LiCoO₂, whose cobalt has no moment, it is 6.5 eV where HSE06 gives 4.2. In our tests DD-RSH-CAM gives Cu₂O its measured gap, but makes those of CuCl, CuBr and CuI 0.5 to 0.8 eV too wide.", "As the Fermi level rises through the gap, the defect's charge goes from +1 to 0. (+1/0) is shallow: no deeper state of its electron was found, and a hydrogen-like model with a calculated band mass of 0.37 free-electron masses binds it by under 0.01 eV. No negative state was found to be stable in the gap (though the crossing (+1/−1) lies only 0.30 eV inside the conduction band).", "Counting from the valence-band top, the study from r²SCAN's energies, in HSE06's gap of 1.1 eV, has (+1/0) shallow, under 0.01 eV from the conduction-band bottom by a hydrogen-like model.", "At a charge of +1, it has 1 S at 1.36 Å.", "In DD-RSH-CAM some of the charge is in a band at a charge of 0, so that state is left out.", "These further numbers aren't settled. A state at a charge of 0 isn't counted, since some of the charge is in a band. If it is counted, then by DD-RSH-CAM's own states, at +1, 0 and −1, (+1/0) lies 0.30 eV inside the conduction band. The energy of so spread an electron depends on the cell. At its one k-point, the perfect crystal's lowest empty level lies 0.41 eV above the conduction-band bottom, and the electron gains up to 0.15 eV by exchange with itself."]}, "run_times": {"this_property": ["Our DFT code, r²SCAN DFPT permittivity and Born charges with their ground state (27 atoms, 108 k-points, further k-points of its own for the field's response): 7.3 min on 16 vCPUs (Intel Xeon).", "Our DFT code, RPA@r²SCAN dielectric matrix at one q-point with its ground state (27 atoms, 4 k-points, 2,375 empty bands, 100 eV screening cutoff): 3.8 min on 16 vCPUs (Intel Xeon).", "Our DFT code, DD-RSH-CAM single point (27 atoms, 32 k-points): 4.7 min on 32 vCPUs (Intel Xeon).", "Our DFT code, r²SCAN single point (27 atoms, 25 k-points): 12 s on 4 vCPUs (AMD EPYC).", "Our DFT code, HSE06 single point (27 atoms, 32 k-points): 97 s on 32 vCPUs (Intel Xeon).", "Our DFT code, r²SCAN single point with band energies (27 atoms, 32 k-points, bands at 4 k-points): 12 s on 4 vCPUs (AMD EPYC).", "Our DFT code, r²SCAN DFPT permittivity and Born charges with their ground state (27 atoms, 25 k-points): 15 min on 16 vCPUs (AMD EPYC).", "Our DFT code, r²SCAN DFPT Γ-point phonons with their ground state (27 atoms, 25 k-points): 4.1 h on 16 vCPUs (Intel Xeon).", "pydefect, finite-size charge corrections, 14 runs: 2 to 3 s each on 4 vCPUs (AMD EPYC), summing to 31 s.", "Its runs, timed or not, include those on the perfect crystal, and the semilocal search for the defect's structures."]}}